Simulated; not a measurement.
{"series": "Wurtzites with 9 Zr on cation sites and 3 cation vacancies, in a cell of 48 formula units, stress-free", "what_changes": "the host", "about": "These values are gathered from the members' own records, and the series may have further members that aren't given here. A pair of members is compared in the methods that have both. The methods disagree on it if two put it in opposite orders, each by more than any stated margin, and it's otherwise too close to tell if one is within that margin. Signs are counted likewise. A percentage is null where the mean size is within the margin. Agreement between methods doesn't show that they're right.", "quantities": [{"quantity": "the rock salt phase's energy over the wurtzite phase's, in meV per formula unit", "methods_and_checks": ["DFT, from structures that the learned potential PET-MAD proposed. Each semilocal functional has its own relaxations, and any other method is a single point on those of r²SCAN+rVV10. Rock salt's cations are always quasi-random. The nearest checks against measurements follow, for r²SCAN+rVV10. The dopant's share past which rock salt is lower than wurtzite, against where it first appears in films: 33% off on 4 values (mark 25%). This missed our marks. It's 49% against 35 to 40% in AlScN, 37% against 58% in ZnMgO, and 19% against 30% in AlCrN."], "members": [{"member": "AlN", "r²SCAN+rVV10": 178.4, "r²SCAN": 219.2, "PBEsol": 92.3, "LDA": 78.6, "HSE06": 174.8}, {"member": "GaN", "note": "The wurtzite phase isn't kept in r²SCAN.", "r²SCAN+rVV10": 436.0, "PBEsol": 404.4, "LDA": 404.8, "HSE06": 489.0}, {"member": "Al0.75Sc0.25N", "r²SCAN+rVV10": 11.2, "r²SCAN": 51.5, "PBEsol": -41.1, "LDA": -59.9, "HSE06": 27.9}], "agreement": {"margin": 2.0, "all methods": {"on_each_member's_sign": {"agree": 2, "disagree": 1}, "on_each_pair's_order": {"agree": 3, "disagree": 0}}, "PBEsol against r²SCAN+rVV10": {"on_each_member's_sign": {"agree": 2, "disagree": 1}, "on_each_pair's_order": {"agree": 3, "disagree": 0}, "mean_difference": -56.7, "mean_absolute_difference_as_percent_of_the_mean_size": 27.2, "mean_absolute_difference_in_changes_between_members_as_percent_of_their_mean_size": 12.8}, "LDA against r²SCAN+rVV10": {"on_each_member's_sign": {"agree": 2, "disagree": 1}, "on_each_pair's_order": {"agree": 3, "disagree": 0}, "mean_difference": -67.4, "mean_absolute_difference_as_percent_of_the_mean_size": 32.3, "mean_absolute_difference_in_changes_between_members_as_percent_of_their_mean_size": 16.1}, "HSE06 against r²SCAN+rVV10": {"on_each_member's_sign": {"agree": 3, "disagree": 0}, "on_each_pair's_order": {"agree": 3, "disagree": 0}, "mean_difference": 22.0, "mean_absolute_difference_as_percent_of_the_mean_size": 11.7, "mean_absolute_difference_in_changes_between_members_as_percent_of_their_mean_size": 13.3}, "r²SCAN against r²SCAN+rVV10": {"on_each_member's_sign": {"agree": 2, "disagree": 0}, "on_each_pair's_order": {"agree": 1, "disagree": 0}, "mean_difference": 40.5, "mean_absolute_difference_as_percent_of_the_mean_size": 42.8, "mean_absolute_difference_in_changes_between_members_as_percent_of_their_mean_size": 0.3}}}, {"quantity": "the wurtzite phase's gap, in eV", "methods_and_checks": ["DFT, from structures that the learned potential PET-MAD proposed. Each semilocal functional has its own relaxations, and any other method is a single point on those of r²SCAN+rVV10. The gap counts a defect's level. The nearest checks against measurements follow. The HSE06 gap, against AlScN, AlBN, AlYN and ZnMgO films: 12% off on 13 values (mark 10%); the changes are 39% off; 7 of 8 go the right way. This missed our marks."], "members": [{"member": "AlN", "r²SCAN+rVV10": 2.7, "r²SCAN": 2.7, "PBEsol": 2.31, "LDA": 2.3, "HSE06": 3.52}, {"member": "GaN", "note": "The wurtzite phase isn't kept in r²SCAN.", "r²SCAN+rVV10": 1.89, "PBEsol": 1.45, "LDA": 1.6, "HSE06": 2.73}, {"member": "Al0.75Sc0.25N", "r²SCAN+rVV10": 2.24, "r²SCAN": 2.31, "PBEsol": 1.71, "LDA": 1.64, "HSE06": 2.97}], "agreement": {"margin": 0.03, "all methods": {"on_each_member's_sign": {"agree": 3, "disagree": 0}, "on_each_pair's_order": {"agree": 3, "disagree": 0}}, "PBEsol against r²SCAN+rVV10": {"on_each_member's_sign": {"agree": 3, "disagree": 0}, "on_each_pair's_order": {"agree": 3, "disagree": 0}, "mean_difference": -0.453, "mean_absolute_difference_as_percent_of_the_mean_size": 19.9, "mean_absolute_difference_in_changes_between_members_as_percent_of_their_mean_size": 17.3}, "LDA against r²SCAN+rVV10": {"on_each_member's_sign": {"agree": 3, "disagree": 0}, "on_each_pair's_order": {"agree": 3, "disagree": 0}, "mean_difference": -0.43, "mean_absolute_difference_as_percent_of_the_mean_size": 18.9, "mean_absolute_difference_in_changes_between_members_as_percent_of_their_mean_size": 38.3}, "HSE06 against r²SCAN+rVV10": {"on_each_member's_sign": {"agree": 3, "disagree": 0}, "on_each_pair's_order": {"agree": 3, "disagree": 0}, "mean_difference": 0.797, "mean_absolute_difference_as_percent_of_the_mean_size": 35.0, "mean_absolute_difference_in_changes_between_members_as_percent_of_their_mean_size": 13.6}, "r²SCAN against r²SCAN+rVV10": {"on_each_member's_sign": {"agree": 2, "disagree": 0}, "on_each_pair's_order": {"agree": 1, "disagree": 0}, "mean_difference": 0.035, "mean_absolute_difference_as_percent_of_the_mean_size": 1.4, "mean_absolute_difference_in_changes_between_members_as_percent_of_their_mean_size": 15.2}}}, {"quantity": "the barrier to uniform reversal by the layered hexagonal structure, in meV per formula unit", "methods_and_checks": ["DFT, from structures that the learned potential PET-MAD proposed. Each semilocal functional has its own relaxations, and any other method is a single point on those of r²SCAN+rVV10. A barrier is its top over the starting state, so it leaves out the larger climb from any lower structure on the way. Barriers have no measured values. The nearest checks against measurements follow, for r²SCAN+rVV10. The steepest slope of a uniform reversal's energy against its polarisation, in stress-free cells, against alloy films' coercive fields: 4.0 times as large on 9 values (mark 50%). This missed our marks. In clamped AlScN it's 6 times. Films switch by nuclei and moving walls. That slope's relative changes, against those of coercive fields: the changes are 39% off; 12 of 14 go the right way. This met our marks."], "members": [{"member": "AlN", "r²SCAN+rVV10": 111.8, "r²SCAN": 119.9, "PBEsol": 77.9, "LDA": 76.1, "HSE06": 104.8}, {"member": "GaN", "note": "The wurtzite phase isn't kept in r²SCAN. Its own record lists a doubt. On the route by the layered hexagonal structure, in r²SCAN+rVV10, PBEsol and LDA, an atom ends on another site than its own, as when it fills a vacancy. That hop is part of the route's energies and of the charge that it moves.", "r²SCAN+rVV10": 296.2, "PBEsol": 278.4, "LDA": 286.4, "HSE06": 299.1}, {"member": "Al0.75Sc0.25N", "note": "No value, as the reversed state had 4 of its 24 columns turn back."}], "agreement": {"margin": 2.0, "all methods": {"on_each_member's_sign": {"agree": 2, "disagree": 0}, "on_each_pair's_order": {"agree": 1, "disagree": 0}}, "PBEsol against r²SCAN+rVV10": {"on_each_member's_sign": {"agree": 2, "disagree": 0}, "on_each_pair's_order": {"agree": 1, "disagree": 0}, "mean_difference": -25.9, "mean_absolute_difference_as_percent_of_the_mean_size": 12.7, "mean_absolute_difference_in_changes_between_members_as_percent_of_their_mean_size": 8.7}, "LDA against r²SCAN+rVV10": {"on_each_member's_sign": {"agree": 2, "disagree": 0}, "on_each_pair's_order": {"agree": 1, "disagree": 0}, "mean_difference": -22.8, "mean_absolute_difference_as_percent_of_the_mean_size": 11.2, "mean_absolute_difference_in_changes_between_members_as_percent_of_their_mean_size": 14.0}, "HSE06 against r²SCAN+rVV10": {"on_each_member's_sign": {"agree": 2, "disagree": 0}, "on_each_pair's_order": {"agree": 1, "disagree": 0}, "mean_difference": -2.05, "mean_absolute_difference_as_percent_of_the_mean_size": 2.4, "mean_absolute_difference_in_changes_between_members_as_percent_of_their_mean_size": 5.4}}}, {"quantity": "the barrier on the lowest free path found, in meV per formula unit", "methods_and_checks": ["DFT, from structures that the learned potential PET-MAD proposed. Each semilocal functional has its own relaxations, and any other method is a single point on those of r²SCAN+rVV10. A barrier is its top over the starting state, so it leaves out the larger climb from any lower structure on the way. On a free path the rows of atoms needn't reverse in step, so its barrier depends on the cell's size. The main method is r²SCAN+rVV10. The other methods have only the saddle that is highest in the main one. Barriers have no measured values. The nearest checks against measurements follow, for r²SCAN+rVV10. The steepest slope of a uniform reversal's energy against its polarisation, in stress-free cells, against alloy films' coercive fields: 4.0 times as large on 9 values (mark 50%). This missed our marks. In clamped AlScN it's 6 times. Films switch by nuclei and moving walls. That slope's relative changes, against those of coercive fields: the changes are 39% off; 12 of 14 go the right way. This met our marks."], "members": [{"member": "AlN", "r²SCAN+rVV10": 58.7, "r²SCAN": 54.1, "PBEsol": 56.8, "LDA": 60.2, "HSE06": 53.8}, {"member": "GaN", "note": "The wurtzite phase isn't kept in r²SCAN. The free path began as the route by the layered hexagonal structure. Its own record lists a doubt. On the route by the layered hexagonal structure, in r²SCAN+rVV10, PBEsol and LDA, an atom ends on another site than its own, as when it fills a vacancy. That hop is part of the route's energies and of the charge that it moves.", "r²SCAN+rVV10": 78.9, "PBEsol": 73.8, "LDA": 79.5, "HSE06": 69.6}, {"member": "Al0.75Sc0.25N", "note": "No value, for a reason that its own record gives."}], "agreement": {"margin": 2.0, "all methods": {"on_each_member's_sign": {"agree": 2, "disagree": 0}, "on_each_pair's_order": {"agree": 1, "disagree": 0}}, "PBEsol against r²SCAN+rVV10": {"on_each_member's_sign": {"agree": 2, "disagree": 0}, "on_each_pair's_order": {"agree": 1, "disagree": 0}, "mean_difference": -3.5, "mean_absolute_difference_as_percent_of_the_mean_size": 5.1, "mean_absolute_difference_in_changes_between_members_as_percent_of_their_mean_size": 15.8}, "LDA against r²SCAN+rVV10": {"on_each_member's_sign": {"agree": 2, "disagree": 0}, "on_each_pair's_order": {"agree": 1, "disagree": 0}, "mean_difference": 1.05, "mean_absolute_difference_as_percent_of_the_mean_size": 1.5, "mean_absolute_difference_in_changes_between_members_as_percent_of_their_mean_size": 4.5}, "HSE06 against r²SCAN+rVV10": {"on_each_member's_sign": {"agree": 2, "disagree": 0}, "on_each_pair's_order": {"agree": 1, "disagree": 0}, "mean_difference": -7.1, "mean_absolute_difference_as_percent_of_the_mean_size": 10.3, "mean_absolute_difference_in_changes_between_members_as_percent_of_their_mean_size": 21.8}}}, {"quantity": "the polarisation that reverses by the layered hexagonal structure, in μC/cm²", "methods_and_checks": ["DFT, from structures that the learned potential PET-MAD proposed. Each semilocal functional has its own relaxations, and any other method is a single point on those of r²SCAN+rVV10. The nearest checks against measurements follow, for r²SCAN+rVV10. The polarisation, against the remanent one of AlScN, AlBN, AlYN, AlGdN, GaScN and ZnMgO films: 7% off on 15 values (mark 10%); the changes are 37% off; 6 of 6 go the right way. This met our marks."], "members": [{"member": "AlN", "r²SCAN+rVV10": 109.4, "r²SCAN": 109.5, "PBEsol": 107.0, "LDA": 108.3}, {"member": "GaN", "note": "The wurtzite phase isn't kept in r²SCAN. Its own record lists a doubt. On the route by the layered hexagonal structure, in r²SCAN+rVV10, PBEsol and LDA, an atom ends on another site than its own, as when it fills a vacancy. That hop is part of the route's energies and of the charge that it moves.", "r²SCAN+rVV10": 122.6, "PBEsol": 122.5, "LDA": 124.9}, {"member": "Al0.75Sc0.25N", "note": "No value, as the reversed state had 4 of its 24 columns turn back."}], "agreement": {"margin": 0.3, "all methods": {"on_each_member's_sign": {"agree": 2, "disagree": 0}, "on_each_pair's_order": {"agree": 1, "disagree": 0}}, "PBEsol against r²SCAN+rVV10": {"on_each_member's_sign": {"agree": 2, "disagree": 0}, "on_each_pair's_order": {"agree": 1, "disagree": 0}, "mean_difference": -1.25, "mean_absolute_difference_as_percent_of_the_mean_size": 1.1, "mean_absolute_difference_in_changes_between_members_as_percent_of_their_mean_size": 17.4}, "LDA against r²SCAN+rVV10": {"on_each_member's_sign": {"agree": 2, "disagree": 0}, "on_each_pair's_order": {"agree": 1, "disagree": 0}, "mean_difference": 0.6, "mean_absolute_difference_as_percent_of_the_mean_size": 1.5, "mean_absolute_difference_in_changes_between_members_as_percent_of_their_mean_size": 25.8}}}]}